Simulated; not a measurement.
{"material": "amorphous Si₆₁Ca₃₉ oxynitride with 45% N", "family": "silicate glasses and oxynitrides", "design": {"base": "Si", "second": "Ca", "second_percent": 39, "third": null, "third_percent": 0, "fourth": null, "fourth_percent": 0, "nitrogen": 45}, "nominal_atomic_percent": {"Ca": 16.85, "N": 25.56, "O": 31.23, "Si": 26.36}, "method": "One cell of this glass, which learned potentials quenched from the melt and DFT then relaxed. One cell's values scatter about the glass's. Springs kept the hot anions from pairing. So fast a quench leaves more disorder than a real glass has, and the composition may really crystallise or unmix. VASP then calculated the cells in r²SCAN+rVV10 at one k-point, without spin. A learned potential proposes how the ions follow a strain or a field, and directions in which it slides are pinned. That can leave one cell's modulus a fifth too high. The moduli are Voigt's averages, an upper bound. Neighbours are counted within 1.32 times the cation's usual distance to its three nearest anions, and their means are over the cations. The mean bond length averages each kind of bond's median. The formation energy is from the elements' crystals and molecules, with no correction. The electrons' responses are plain r²SCAN's. The spectrum is of independent electrons on a finer mesh, with the empty bands raised by HSE06's shift. Tauc's line is fitted where α is 30,000 to 200,000 per cm, and no gap is given where it ends well below the cells' lowest transitions. The index is at 633 nm, from ε∞ in a finite field, with that spectrum's dispersion.", "check_against_measurements": {"summary": "Against measurements on dense films and bulk glasses of oxides and oxynitrides, this method's mean error, and its root-mean-square error in a change, were: density 1% low and 5% (45 cases); Young's modulus 18% low and 21% (29 cases); index 1% high and 3% (34 cases); dielectric constant κ 3% low and 37% (76 cases); Tauc gap 13% low and 23% (31 cases, and 1 with no value). Over amorphous materials of all sorts, they were 1% high and 2% for 50 bond lengths, and 1% high and 13% for 53 coordination numbers. No formation energy or thermal conductivity was compared.", "properties": {"density": {"bar": "met", "least_change_taken_as_resolved": "12%"}, "Young's modulus": {"bar": "missed, with an error in a change of 21% (23% among films), against a bar of 11% and 64% for predicting no change", "least_change_taken_as_resolved": "26%"}, "refractive index": {"bar": "missed, with an error in a change of 4.1% among films, against a bar of 3.5% and 19% for predicting no change", "least_change_taken_as_resolved": "7%"}, "dielectric constant κ": {"bar": "missed, with an error in a change of 37% (45% among films), against a bar of 15% and 90% for predicting no change", "least_change_taken_as_resolved": "45%"}, "Tauc gap": {"bar": "missed, with an error in a change of 23%, against a bar of 9% and 39% for predicting no change", "least_change_taken_as_resolved": "26%"}, "mean bond length": {"bar": "missed, with an error in a change of 2.7% among films, against a bar of 2% and 22% for predicting no change", "least_change_taken_as_resolved": "4%"}, "mean coordination number": {"bar": "missed, with an error in a change of 13% (15% among films), against a bar of 10% and 69% for predicting no change", "least_change_taken_as_resolved": "17%"}}}, "atoms_in_the_cell": {"Ca": 17, "N": 26, "O": 32, "Si": 27}, "density_g_per_cm3": 2.878, "youngs_modulus_gpa": 120.466, "mean_coordination": 4.864, "mean_bond_length_angstrom": 2.069, "formation_energy_ev_per_atom": -2.304, "static_dielectric_constant": 9.821, "refractive_index": 1.809, "tauc_gap_ev": 5.168, "bulk_modulus_gpa": 79.306, "shear_modulus_gpa": 48.309, "electronic_dielectric_constant": 3.192, "hse06_gap_between_levels_at_gamma_ev": 4.377, "failures": [], "structure_from_the_learned_potential": {"cubic_cell_side_angstrom": 11.015, "positions_angstrom": {"Ca": [[9.737, 5.816, 6.45], [2.349, 10.208, 4.408], [3.173, 6.146, 3.18], [8.55, 10.35, 5.787], [9.463, 6.237, 10.865], [6.347, 10.141, 2.581], [1.48, 2.209, 10.75], [3.57, 4.373, 7.728], [3.857, 8.325, 7.222], [6.769, 9.976, 9.011], [0.147, 2.71, 5.257], [9.754, 8.837, 8.868], [8.473, 3.062, 0.477], [4.876, 4.914, 0.023], [7.154, 3.369, 5.574], [1.861, 8.421, 0.674], [5.575, 1.953, 8.353]], "N": [[10.627, 9.672, 6.553], [4.592, 0.177, 1.648], [5.168, 7.645, 3.361], [2.523, 3.116, 4.532], [0.616, 0.016, 8.956], [0.094, 7.086, 5.128], [6.898, 0.815, 4.492], [0.064, 7.296, 7.749], [8.932, 0.012, 10.204], [7.597, 8.706, 4.36], [9.562, 1.32, 3.91], [10.168, 10.384, 1.88], [7.575, 6.177, 3.162], [7.994, 8.575, 1.591], [9.953, 7.758, 2.806], [9.494, 4.784, 1.817], [2.778, 2.456, 1.615], [4.888, 2.36, 3.401], [7.47, 3.266, 3.003], [7.846, 3.215, 7.855], [2.91, 10.395, 10.699], [4.107, 0.976, 5.658], [9.732, 1.044, 7.525], [10.349, 1.715, 1.101], [1.401, 0.881, 6.274], [5.143, 5.004, 2.498]], "O": [[5.356, 0.475, 9.934], [4.942, 3.545, 5.914], [10.465, 3.757, 7.132], [7.455, 5.942, 7.706], [0.519, 3.351, 2.988], [3.272, 2.16, 8.002], [5.612, 4.308, 8.895], [7.869, 7.927, 10.079], [2.83, 4.244, 10.024], [7.957, 8.568, 7.39], [9.08, 4.492, 4.688], [0.808, 4.439, 0.617], [5.644, 7.973, 8.514], [5.189, 9.673, 5.114], [5.892, 7.319, 6.076], [0.859, 5.877, 2.804], [1.649, 8.273, 3.016], [5.74, 9.302, 0.168], [2.758, 6.419, 7.926], [1.023, 6.289, 9.993], [3.128, 10.566, 7.908], [1.981, 8.563, 9.157], [7.927, 4.781, 10.116], [1.175, 0.96, 3.232], [7.865, 0.837, 1.756], [2.907, 6.24, 0.79], [10.079, 2.481, 9.499], [10.522, 8.289, 0.171], [2.061, 8.67, 6.015], [6.366, 0.16, 7.035], [6.145, 6.785, 0.863], [5.506, 2.802, 1.052]], "Si": [[4.557, 10.653, 0.058], [1.987, 5.298, 10.874], [5.808, 3.492, 2.572], [8.501, 4.714, 3.191], [2.921, 0.963, 6.978], [0.395, 7.336, 3.54], [0.096, 4.616, 2.088], [5.998, 6.424, 2.532], [0.193, 0.106, 7.12], [4.081, 2.59, 4.89], [9.481, 2.764, 7.906], [6.91, 8.14, 0.325], [7.979, 1.514, 3.363], [10.083, 0.803, 9.252], [9.749, 8.818, 1.497], [1.453, 7.065, 8.591], [9.284, 0.4, 0.809], [2.17, 10.214, 9.228], [6.779, 7.468, 7.507], [5.686, 0.22, 5.558], [8.291, 7.752, 3.181], [0.499, 8.221, 6.303], [6.009, 8.24, 4.707], [1.954, 2.513, 3.061], [10.634, 0.911, 2.639], [4.303, 1.784, 1.859], [7.21, 4.575, 8.677]]}}, "structure_relaxed_by_dft": {"cubic_cell_side_angstrom": 11.014, "positions_angstrom": {"Ca": [[9.736, 5.813, 6.45], [2.296, 10.201, 4.441], [3.177, 6.172, 3.138], [8.54, 10.348, 5.791], [9.471, 6.244, 10.875], [6.348, 10.138, 2.581], [1.512, 2.216, 10.73], [3.57, 4.375, 7.738], [3.85, 8.329, 7.241], [6.77, 9.987, 9.006], [0.138, 2.708, 5.254], [9.743, 8.836, 8.874], [8.485, 3.076, 0.486], [4.886, 4.909, 0.021], [7.164, 3.37, 5.572], [1.872, 8.438, 0.679], [5.555, 1.957, 8.323]], "N": [[10.62, 9.674, 6.546], [4.619, 0.184, 1.631], [5.179, 7.655, 3.353], [2.519, 3.092, 4.541], [0.611, 0.007, 8.955], [0.073, 7.093, 5.126], [6.895, 0.802, 4.484], [0.055, 7.297, 7.751], [8.927, 0.004, 10.207], [7.601, 8.705, 4.364], [9.561, 1.324, 3.909], [10.174, 10.386, 1.881], [7.583, 6.179, 3.165], [7.996, 8.578, 1.588], [9.96, 7.757, 2.794], [9.499, 4.78, 1.816], [2.778, 2.447, 1.616], [4.891, 2.36, 3.403], [7.474, 3.268, 3.01], [7.842, 3.214, 7.854], [2.911, 10.407, 10.695], [4.105, 0.968, 5.663], [9.73, 1.046, 7.533], [10.352, 1.713, 1.093], [1.391, 0.877, 6.268], [5.145, 5.009, 2.499]], "O": [[5.347, 0.473, 9.904], [4.955, 3.519, 5.929], [10.467, 3.757, 7.143], [7.452, 5.942, 7.704], [0.516, 3.341, 2.994], [3.252, 2.16, 8.005], [5.612, 4.317, 8.894], [7.883, 7.925, 10.073], [2.841, 4.241, 10.025], [7.951, 8.572, 7.387], [9.099, 4.489, 4.689], [0.824, 4.427, 0.622], [5.643, 7.971, 8.528], [5.192, 9.67, 5.117], [5.885, 7.319, 6.082], [0.864, 5.872, 2.802], [1.651, 8.271, 3.024], [5.744, 9.306, 0.152], [2.753, 6.422, 7.926], [1.015, 6.285, 9.995], [3.114, 10.561, 7.901], [1.98, 8.559, 9.163], [7.942, 4.788, 10.112], [1.173, 0.951, 3.24], [7.864, 0.833, 1.757], [2.913, 6.245, 0.787], [10.064, 2.487, 9.514], [10.527, 8.3, 0.161], [2.052, 8.659, 6.03], [6.374, 0.161, 7.031], [6.145, 6.787, 0.861], [5.505, 2.812, 1.049]], "Si": [[4.563, 10.656, 0.046], [1.989, 5.298, 10.871], [5.808, 3.496, 2.576], [8.507, 4.716, 3.192], [2.911, 0.962, 6.973], [0.393, 7.328, 3.539], [0.102, 4.605, 2.089], [6.004, 6.425, 2.531], [0.189, 0.105, 7.125], [4.082, 2.58, 4.891], [9.477, 2.762, 7.914], [6.914, 8.143, 0.32], [7.973, 1.514, 3.366], [10.083, 0.803, 9.264], [9.753, 8.823, 1.493], [1.444, 7.067, 8.596], [9.279, 0.399, 0.806], [2.163, 10.216, 9.228], [6.777, 7.466, 7.511], [5.683, 0.216, 5.553], [8.302, 7.754, 3.183], [0.483, 8.218, 6.305], [6.012, 8.24, 4.708], [1.955, 2.503, 3.063], [10.633, 0.913, 2.638], [4.31, 1.787, 1.856], [7.212, 4.575, 8.676]]}}, "run_times": ["melt and quench on the learned potential PET-MAD-S 1.6, 4 runs (101 to 102 atoms): 6,969 to 6,998 s each on 4 vCPUs (AMD EPYC).", "r²SCAN+rVV10 relaxation in VASP, 6 runs (101 to 102 atoms): 262 to 401 s each on 16 vCPUs (AMD EPYC, Intel Xeon).", "r²SCAN response to a field in VASP, 4 runs (101 to 102 atoms): 748 to 1,937 s each on 16 vCPUs (AMD EPYC, Intel Xeon).", "r²SCAN+rVV10 force constants in VASP, 4 runs (101 to 102 atoms): 444 to 757 s each on 16 vCPUs (AMD EPYC).", "r²SCAN+rVV10 elastic constants in VASP, 6 runs (101 to 102 atoms): 584 to 2,048 s each on 16 vCPUs (AMD EPYC).", "HSE06 levels in VASP, 4 runs (101 to 102 atoms): 127 to 223 s each on 16 vCPUs (AMD EPYC).", "r²SCAN optical spectrum in VASP, 4 runs (101 to 102 atoms): 443 to 686 s each on 16 vCPUs (AMD EPYC).", "melt and quench on the learned potential PET-MAD-S 1.6 (with VASP's single points, to correct its pressure), 2 runs (102 atoms): 3,510 to 3,554 s each on 4 vCPUs (Intel Xeon)."]}